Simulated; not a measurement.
{"formula": "In2Rh2O7", "space_group": "Fd-3m", "property": "plasma frequency and Fermi velocity", "method": {"name": "r²SCAN", "program": "The DFT code and BoltzTraP2 26.3.1", "known_error": "In our tests on 28 metals, its plasma frequencies missed the measured ones by 13% in the median and were mostly too high, most of all in the magnets Fe and FeSn, at 1.7 and 2.6 times the measured."}, "notes": ["BoltzTraP2 interpolated the bands from 45 irreducible k-points. The sums over the Fermi surface are at 300 K, without spin–orbit coupling. The plasma frequency is Drude's, unscreened. All electrons are taken to have one mean free path λ, which isn't calculated. Correlations that make electrons heavier are left out.", "These are the figures of the magnetic order that is given, and can change much with that order.", "The remaining notes are on the crystal's structure and ground state.", "Without a U, r²SCAN can turn an insulating oxide or halide with moments into a metal.", "r²SCAN can give a metal moments that are too large, or that the real one lacks, and can choose the wrong order."], "caution": "The crystal's structure or ground state is in some doubt; see the notes after the results.", "structure": {"origin_choice": 2, "cell": {"a": 9.948}, "sites": [["In", "16c", 0, 0, 0], ["Rh", "16d", 0.5, 0.5, 0.5], ["O", "8a", 0.125, 0.125, 0.125], ["O", "48f", 0.4125, 0.125, 0.125]], "relaxed_in": "r²SCAN", "starting_structure": "a calculated one from the Alexandria database"}, "values": {"plasma_frequency_eV": 1.41, "rms_fermi_velocity_1e5_m_per_s": 1.51, "resistivity_times_mean_free_path_1e-16_ohm_m2": 40.8, "spin_polarisation_of_current_percent": -100}, "ground_state": {"method": "r²SCAN", "program": "dft", "energy_above_hull_meV_per_atom": 41, "magnetic_order": "ferromagnetic"}, "notes_on_the_results": {"notes": ["The mean plasma frequency is 0.00 eV for the majority spin and 1.41 eV for the minority spin, which add in squares. In these sums the two spins have 0.00 and 0.37 states per eV and atom. With one relaxation time, the current's spin polarisation is 100%, in favour of the minority spin.", "The remaining notes are on the crystal's structure and ground state.", "The Rh ions lie on a symmetry axis and, by a rough count from the net moment, may have their d level partly filled. Uniform strains that split it led to no clearly lower state, but no run started from a Jahn–Teller distortion that alternates from ion to ion. So r²SCAN could have missed a gap that needs such a distortion, or an order of the orbitals or charges.", "The ground state leaves out spin–orbit coupling, which is strong on Rh, and can change or remove the moments, and with them the order and any gap."]}, "run_times": {"this_property": ["r²SCAN single point with band energies, 3 runs (22 atoms, 8×8×8 k-mesh, spin-polarised): from 13 s (bands at 20 k-points) to 58 s (bands at 320 k-points) on 16 vCPUs (AMD EPYC), summing to 87 s.", "BoltzTraP2, band interpolation and Boltzmann transport, 2 runs (22 atoms, 13 bands): 4 s (20 irreducible k-points) and 4 s (45 irreducible k-points) on 4 vCPUs (AMD EPYC).", "Together these used 24 vCPU-minutes."]}}